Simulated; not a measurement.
{"series": "Guests put into the same voids of amorphous Ti₄₂C₁₇N₄₁, in which only the guest changes", "guest": "K", "host": "amorphous Ti₄₂C₁₇N₄₁", "what": "One extra K atom, put in turn into each cell's roomiest void and the roomiest that lies 4.5 Å or more from that, and the lowest way that was found out of the place in which it comes to rest. That can be the site of a host atom, which it has pushed away. These are single hops, often uphill or with neighbours moving too, and not a path across the film.", "method": "Plane-wave PAW DFT in our DFT code, in neutral cells at the host's own lattice, with a Gaussian smearing of 0.1 eV and no vibrational terms. r²SCAN relaxed the atoms to about 0.025 eV/Å, and ran climbing-image elastic bands to 0.06, at the one k-point (¼, ¼, ¼) and without the program's default test that a top has only one unstable direction. Its energies are single points with a search for lower electronic states, on a shifted 2×2×2 mesh, with a smooth cutoff centred on 510 eV, and are extrapolated to no smearing. PBEsol and RPBE have the same structures, scaled to the host's volume in that functional, with no relaxation or search of their own, so a very low barrier can come out negative. They start from r²SCAN's state, or for a foreign guest from V to Ni afresh, with a moment on it.", "search": "The learned potential PET-MAD-S 1.6 let the guest fall, up to six times, to any lower state that it found within 2 Å or behind a barrier under 0.3 eV. It then pulled it in up to 16 directions until it rested in a well 2 Å or more away, and relaxed up to six of those paths. r²SCAN ran up to four of the lowest. From r²SCAN's start, another learned potential then made bands to up to 32 points around the guest, and r²SCAN ran up to three of the lowest. Where r²SCAN met a lower start, both searches proposed again from there, for up to six rounds in all. r²SCAN's lowest band from the last start that moves the guest 1.8 Å or more is given, with any that ends in a well preferred.", "definitions": "The solution energy is the cell's with the guest, less the host's and that of an atom of the guest's element. Where the host relaxed to a lower state once the guest was taken out, that state is the reference (host_settled_by_eV). The barrier is the path's top over its start, and the top over the element is the sum of those two. Any settling of the glass along the path counts in its top and end. An element's reference is its crystal, relaxed in each functional: body-centred cubic K. A rate is (kT/h) exp(−barrier/kT), with that prefactor assumed, for a guest that is already at the start. It ignores the hop back, and so is no rate of diffusion. Neighbours lie within 0.45 Å of the sum of the two covalent radii. Charges and volumes are Bader's, and are null where the program warned of unstable basins at or beside the guest, and for Be, whose charges proved erratic. Moments are Hirshfeld's, and in a host that is otherwise no magnet a small one on the cell alone may be an artefact. atoms_near lists those within 3.6 Å of the guest, by their x, y and z from it in Å. band is at the one k-point, and gives each image's distance of the guest from its start in Å, and its energy in eV. Of the other bands, an unfinished one was usually stopped as too high, so its top is no saddle, and one to no well ends under 0.05 eV below its top. band's_warnings are the program's own codes. estimated_change_at_a_relaxed_volume_eV comes from the pressures and the bulk modulus, and isn't included in any value.", "lab_check": "This missed its check. It rests on three loose measurements of Cu's activation energy, with a mark of 25% on average. The last probably includes the energy of solution, and our mean top over the element is 58% under it. We found no value that we could use for amorphous Ta–N, Ta–Si–N, Ti–Si–N, W–N or a carbide. In 32 scored cases in metallic glasses the same barrier was on average 53% off, and too low in all. So these single hops' barriers and rates shouldn't be taken for those of long-range diffusion. No solution energy was checked.", "known_errors": "Sites differ, so in nitrides and carbides a case's mean solution energy has a standard error of about 0.24 eV (34% of its typical size), and its mean barrier one of 0.23 eV (18%). In other hosts those are 0.16 eV (26%) and 0.18 eV (16%). A missed path leaves a barrier too high, and a missed site leaves a solution energy too high and usually its barrier too low. A settling of the glass that no run exposed counts as binding, and leaves a solution energy too low. The later rounds of the search lowered the first round's top by over 0.1 eV in 161 of 791 voids. In 5% of hops the motion across the top is chiefly the host's, so the barrier of the guest's own step may differ. In 15 cases, a search twice as hard from another seed moved 90 solution energies by a mean of 0.24 eV (31% of their mean size): 22 down and 14 up by over 0.1 eV, and at worst by 2.0. It moved 88 barriers by a mean of 0.29 eV (22% of their mean size): 22 down and 24 up by over 0.1 eV, and at worst by 2.5. It moved those 15 cases' mean barriers by a mean of 0.16 eV (12% of their mean size). Going from the one k-point to the mesh moved 1309 barriers of voids and vacancies by a mean of 0.05 eV (5% of their mean size), and a 3×3×3 mesh then moved 16 voids' barriers by a mean of 0.02 eV (1% of their mean size). VASP's r²SCAN, on the same structures, differed from 23 barriers by a mean of 0.005 eV (0.5% of their mean size). The test of a top's order left 13 voids' barriers unchanged, 12 of them in metallic glasses. Three more, in trial cells of nitrides, gave no comparison, as the repeat found a lower start. No larger cell was tried.", "the_host": {"cells": "3 periodic cells with no surface, chosen from four or five for a low energy and no strong Bragg peak, though so small a cell can be partly ordered or demixed. Learned potentials quenched them from the melt (NEP89, under 1 GPa, at about 100 K/ps; PET-MAD-S 1.6 at about 800 K/ps), with springs to keep hot anions from pairing. The learned PET-MAD-S 1.6 annealed each briefly and kept whichever of 380 or more local disturbances, swaps of unlike atoms among them, lowered it, and r²SCAN relaxed it to about zero stress. Such a glass can still settle further, and a deposited film can be more porous, less pure or crystalline.", "atoms_in_a_cell": {"C": 20, "N": 50, "Ti": 50}, "in_r²SCAN_without_spin": {"density_g_cm3": 4.28, "one_cell's_rough_bulk_modulus_GPa": 150, "states_at_the_Fermi_level_per_eV_and_atom": 0.25, "mean_Bader_charges_e": {"C": -0.75, "N": -1.59, "Ti": 1.89}}}, "over_the_voids": {"solution_energy_eV": {"count": 6, "mean": {"r²SCAN": 0.97, "PBEsol": 0.81, "RPBE": 1.54}, "r²SCAN's_range": [0.28, 2.36], "r²SCAN's_standard_error": 0.32, "methods'_agreement_beyond_0.05_eV": {"on_each_member's_sign": {"agree": 6, "disagree": 0}, "on_each_pair's_order": {"agree": 13, "disagree": 1, "too_close_to_tell": 1}}}, "barrier_eV": {"count": 6, "mean": {"r²SCAN": 1.07, "PBEsol": 1.0, "RPBE": 0.93}, "r²SCAN's_range": [0.59, 1.85], "r²SCAN's_standard_error": 0.17, "methods'_agreement_beyond_0.05_eV": {"on_each_member's_sign": {"agree": 6, "disagree": 0}, "on_each_pair's_order": {"agree": 10, "disagree": 2, "too_close_to_tell": 3}}}, "top_over_the_element_eV": {"count": 6, "mean": {"r²SCAN": 2.04, "PBEsol": 1.81, "RPBE": 2.47}, "r²SCAN's_range": [0.99, 4.21], "r²SCAN's_standard_error": 0.48, "methods'_agreement_beyond_0.05_eV": {"on_each_member's_sign": {"agree": 6, "disagree": 0}, "on_each_pair's_order": {"agree": 14, "disagree": 1}}}}, "voids": [{"cell": 1, "solution_energy_eV": {"r²SCAN": 0.28, "PBEsol": 0.28, "RPBE": 1.08}, "barrier_eV": {"r²SCAN": 0.89, "PBEsol": 0.51, "RPBE": 0.62}, "top_over_the_element_eV": {"r²SCAN": 1.17, "PBEsol": 0.8, "RPBE": 1.7}, "end_over_start_eV": {"r²SCAN": 0.5, "PBEsol": 0.2, "RPBE": 0.29}, "log10_of_the_hop's_rate_per_s": {"100 °C": {"r²SCAN": 0.8, "PBEsol": 5.9, "RPBE": 4.5, "spread": 5.1}, "400 °C": {"r²SCAN": 6.5, "PBEsol": 9.3, "RPBE": 8.5, "spread": 2.8}}, "in_r²SCAN": {"start's_distance_from_the_void_Å": 0.4, "at_the_start": {"neighbours": {"C": {"count": 5, "shortest_Å": 2.53, "mean_Å": 2.7}, "N": {"count": 7, "shortest_Å": 2.66, "mean_Å": 2.86}, "Ti": {"count": 9, "shortest_Å": 2.66, "mean_Å": 3.41}}, "charge_e": 0.73, "volume_Å³": 14.5, "moment_μB": 0.0, "atoms_near": "C -0.01 0.98 -2.33; C -0.38 2.49 0.47; N 0.95 2.38 0.69; Ti -0.85 -2.52 -0.08; N 0.47 -2.14 -1.55; N 2.62 -0.78 0.15; C -1.29 2.35 -0.57; N -1.95 0.48 1.90; C -0.95 1.85 -1.83; C -2.70 -0.08 1.02; Ti -0.42 -0.56 2.92; N -0.46 -2.33 1.89; N 1.27 0.60 2.71; Ti 2.72 0.84 1.23; N -2.19 -1.79 -1.28; Ti 1.55 -0.65 -2.87; Ti -0.11 2.23 2.52"}, "host_atoms_displaced_over_1_Å_at_the_start": {}, "rise_in_the_cell's_pressure_on_insertion_GPa": 0.94, "estimated_change_at_a_relaxed_volume_eV": {"solution_energy": -0.02, "barrier": -0.04}, "at_the_top": {"neighbours": {"C": {"count": 4, "shortest_Å": 2.37, "mean_Å": 2.54}, "N": {"count": 5, "shortest_Å": 2.37, "mean_Å": 2.79}, "Ti": {"count": 10, "shortest_Å": 2.77, "mean_Å": 3.45}}, "charge_e": 0.71, "volume_Å³": 14.5, "moment_μB": 0.0, "atoms_near": "N -0.23 1.78 1.55; C -1.38 -0.07 -1.93; N 1.66 -1.46 1.04; C -2.03 0.90 -1.21; C -1.54 1.67 1.17; C -2.34 1.32 0.08; Ti 1.80 0.18 2.09; Ti 0.38 -1.41 -2.36; N 2.14 -0.04 -2.03; N -0.61 -2.73 -1.02; Ti 2.97 -0.86 -0.52; N -2.23 -1.15 1.97; C -0.79 0.16 -3.27; N 1.10 2.62 -1.82; Ti 1.06 -3.27 0.04; C 3.31 0.73 0.72; Ti -1.88 -2.87 0.50; N 0.31 -0.13 3.58"}, "moving_most_across_the_top": "the guest", "at_the_end": {"neighbours": {"C": {"count": 7, "shortest_Å": 2.46, "mean_Å": 2.81}, "N": {"count": 5, "shortest_Å": 2.38, "mean_Å": 2.73}, "Ti": {"count": 9, "shortest_Å": 2.92, "mean_Å": 3.32}}, "charge_e": 0.7, "volume_Å³": 14.1, "moment_μB": 0.0}, "jump_Å": 2.5, "neighbours_left_behind": 13, "other_atoms_that_moved_over_1_Å": ["N 1.5", "N 1.4", "Ti 1.2"], "band": [[0.0, 0.0], [0.1, 0.07], [0.2, 0.1], [0.2, 0.26], [0.3, 0.36], [0.7, 0.54], [1.5, 0.91], [2.2, 0.66], [2.5, 0.54]], "other_bands'_tops_eV": ["1.20", "2.42 (unfinished)", "3.66 (unfinished)", "3.82 (unfinished)"], "moved_with_spin": false, "rise_in_the_cell's_pressure_from_start_to_top_GPa": 0.55}}, {"cell": 1, "solution_energy_eV": {"r²SCAN": 0.99, "PBEsol": 0.93, "RPBE": 1.45}, "barrier_eV": {"r²SCAN": 1.11, "PBEsol": 1.01, "RPBE": 1.21}, "top_over_the_element_eV": {"r²SCAN": 2.11, "PBEsol": 1.94, "RPBE": 2.66}, "end_over_start_eV": {"r²SCAN": 0.47, "PBEsol": 0.36, "RPBE": 0.6}, "log10_of_the_hop's_rate_per_s": {"100 °C": {"r²SCAN": -2.2, "PBEsol": -0.7, "RPBE": -3.4, "spread": 2.7}, "400 °C": {"r²SCAN": 4.8, "PBEsol": 5.6, "RPBE": 4.1, "spread": 1.5}}, "in_r²SCAN": {"start's_distance_from_the_void_Å": 1.6, "at_the_start": {"neighbours": {"C": {"count": 6, "shortest_Å": 2.64, "mean_Å": 2.95}, "N": {"count": 4, "shortest_Å": 2.63, "mean_Å": 2.81}, "Ti": {"count": 9, "shortest_Å": 2.83, "mean_Å": 3.4}}, "charge_e": 0.73, "volume_Å³": 16.5, "moment_μB": 0.0, "cell's_moment_μB": 0.2, "atoms_near": "N -1.99 -1.36 -1.05; C 1.54 -2.12 0.29; N 1.39 2.18 -0.62; C 1.46 -1.78 1.47; C 1.15 -2.33 -1.01; Ti 0.25 2.63 1.03; Ti -0.52 -1.81 -2.21; N -1.08 1.67 2.21; N -1.23 2.70 -0.25; C 1.59 -1.57 -2.12; Ti -0.92 -0.03 2.99; C 1.50 -1.06 2.62; C -1.38 -2.11 2.02; Ti -2.83 -1.42 0.77; Ti -0.18 2.66 -1.89; N 1.93 2.08 2.11; N -3.44 0.55 0.80"}, "host_atoms_displaced_over_1_Å_at_the_start": {"C": 4, "N": 1, "Ti": 1}, "rise_in_the_cell's_pressure_on_insertion_GPa": 2.96, "estimated_change_at_a_relaxed_volume_eV": {"solution_energy": -0.23, "barrier": 0.07}, "at_the_top": {"neighbours": {"C": {"count": 6, "shortest_Å": 2.38, "mean_Å": 2.63}, "N": {"count": 5, "shortest_Å": 2.62, "mean_Å": 2.82}, "Ti": {"count": 10, "shortest_Å": 2.54, "mean_Å": 3.47}}, "charge_e": 0.73, "volume_Å³": 14.9, "moment_μB": 0.0, "cell's_moment_μB": 0.7, "atoms_near": "C -1.16 -2.08 0.14; Ti 0.77 2.41 0.30; C -1.11 -1.86 1.39; N 0.22 -0.20 2.60; N 1.78 1.55 -1.20; C -1.21 -2.03 -1.23; C 0.15 -0.17 -2.68; C -1.07 -0.81 2.37; N -1.00 2.39 -0.87; C -0.54 -1.32 -2.36; N 2.31 -1.48 -1.24; N -0.47 2.44 1.85; N 2.36 1.70 1.37; Ti 3.18 0.56 -0.12; Ti 0.16 2.01 -2.54; Ti 0.64 -3.00 -1.64; Ti 1.91 -1.43 2.58; Ti 2.37 -0.08 -2.62"}, "moving_most_across_the_top": "C, 2.6 Å from the guest", "at_the_end": {"neighbours": {"C": {"count": 6, "shortest_Å": 2.51, "mean_Å": 2.67}, "N": {"count": 4, "shortest_Å": 2.51, "mean_Å": 2.69}, "Ti": {"count": 8, "shortest_Å": 2.79, "mean_Å": 3.21}}, "charge_e": 0.7, "volume_Å³": 14.1, "moment_μB": 0.0, "cell's_moment_μB": 0.6}, "jump_Å": 3.09, "neighbours_left_behind": 12, "other_atoms_that_moved_over_1_Å": ["C 1.3", "C 1.2", "Ti 1.1"], "band": [[0.0, 0.0], [0.2, 0.17], [0.7, 0.2], [1.4, 0.49], [1.9, 0.83], [2.1, 0.94], [2.4, 0.9], [2.4, 1.04], [2.9, 1.02], [3.0, 0.71], [3.1, 0.41]], "other_bands'_tops_eV": ["1.20"], "moved_with_spin": false, "rise_in_the_cell's_pressure_from_start_to_top_GPa": -0.47}}, {"cell": 2, "solution_energy_eV": {"r²SCAN": 0.55, "PBEsol": 0.41, "RPBE": 1.16}, "barrier_eV": {"r²SCAN": 0.89, "PBEsol": 0.97, "RPBE": 0.85}, "top_over_the_element_eV": {"r²SCAN": 1.44, "PBEsol": 1.37, "RPBE": 2.01}, "end_over_start_eV": {"r²SCAN": 0.74, "PBEsol": 0.83, "RPBE": 0.72}, "log10_of_the_hop's_rate_per_s": {"100 °C": {"r²SCAN": 0.9, "PBEsol": -0.2, "RPBE": 1.4, "spread": 1.6}, "400 °C": {"r²SCAN": 6.5, "PBEsol": 5.9, "RPBE": 6.8, "spread": 0.9}}, "in_r²SCAN": {"start's_distance_from_the_void_Å": 0.1, "at_the_start": {"neighbours": {"C": {"count": 1, "shortest_Å": 2.96, "mean_Å": 2.96}, "N": {"count": 7, "shortest_Å": 2.48, "mean_Å": 2.71}, "Ti": {"count": 11, "shortest_Å": 3.0, "mean_Å": 3.26}}, "charge_e": 0.7, "volume_Å³": 14.8, "moment_μB": 0.0, "atoms_near": "N -1.85 -1.17 1.17; N 1.61 -0.84 -1.85; N -0.47 1.70 1.94; N 1.82 1.90 -0.31; N -1.14 2.35 -0.65; N 2.46 0.06 1.61; C -2.87 -0.45 0.55; N -1.67 0.08 -2.45; Ti -0.01 -0.59 -2.95; Ti -2.65 0.97 -1.03; Ti 1.22 -2.59 -0.92; Ti 0.25 3.00 0.63; Ti 3.12 -0.11 -0.25; Ti -1.97 0.39 2.45; Ti 1.16 0.94 2.79; Ti -0.74 -2.34 2.31; N 0.74 -3.09 1.17; Ti 2.08 -1.81 2.09; C 1.76 2.72 -1.39"}, "host_atoms_displaced_over_1_Å_at_the_start": {}, "rise_in_the_cell's_pressure_on_insertion_GPa": 1.09, "estimated_change_at_a_relaxed_volume_eV": {"solution_energy": -0.03, "barrier": -0.05}, "at_the_top": {"neighbours": {"C": {"count": 1, "shortest_Å": 2.7, "mean_Å": 2.7}, "N": {"count": 8, "shortest_Å": 2.33, "mean_Å": 2.76}, "Ti": {"count": 11, "shortest_Å": 2.64, "mean_Å": 3.31}}, "charge_e": 0.7, "volume_Å³": 14.7, "moment_μB": 0.0, "atoms_near": "N -0.90 0.63 2.05; N -2.12 -0.85 -1.11; Ti 2.44 -0.85 -0.51; C -1.93 1.30 1.37; N -0.69 1.99 -1.69; N 1.14 -2.38 -0.62; Ti 0.93 1.26 -2.21; N 0.17 -0.60 -2.74; N -1.07 -1.96 1.90; N 2.56 1.02 -1.09; N 1.72 -1.47 2.07; Ti 0.24 -0.60 3.14; Ti -2.32 -2.22 0.12; Ti -1.66 2.75 -0.19; Ti 0.67 -2.92 1.26; Ti -1.98 0.26 -2.79; Ti -3.44 0.38 -0.19; Ti -0.05 -2.72 -2.26"}, "moving_most_across_the_top": "Ti, 2.6 Å from the guest", "at_the_end": {"neighbours": {"C": {"count": 1, "shortest_Å": 2.66, "mean_Å": 2.66}, "N": {"count": 8, "shortest_Å": 2.31, "mean_Å": 2.72}, "Ti": {"count": 11, "shortest_Å": 2.54, "mean_Å": 3.26}}, "charge_e": 0.69, "volume_Å³": 14.1, "moment_μB": 0.0}, "jump_Å": 2.23, "neighbours_left_behind": 10, "other_atoms_that_moved_over_1_Å": [], "band": [[0.0, 0.0], [0.1, 0.21], [0.3, 0.17], [0.5, 0.2], [0.8, 0.18], [1.6, 0.12], [1.8, 0.16], [1.8, 0.21], [2.0, 0.46], [2.1, 0.83], [2.2, 0.74]], "other_bands'_tops_eV": ["0.83", "3.04 (unfinished)", "3.82 (unfinished)"], "moved_with_spin": false, "rise_in_the_cell's_pressure_from_start_to_top_GPa": 0.68}}, {"cell": 2, "solution_energy_eV": {"r²SCAN": 0.4, "PBEsol": 0.17, "RPBE": 1.0}, "barrier_eV": {"r²SCAN": 0.59, "PBEsol": 0.54, "RPBE": 0.52}, "top_over_the_element_eV": {"r²SCAN": 0.99, "PBEsol": 0.71, "RPBE": 1.52}, "end_over_start_eV": {"r²SCAN": 0.02, "PBEsol": 0.21, "RPBE": -0.08}, "log10_of_the_hop's_rate_per_s": {"100 °C": {"r²SCAN": 5.0, "PBEsol": 5.6, "RPBE": 5.8, "spread": 0.8}, "400 °C": {"r²SCAN": 8.7, "PBEsol": 9.1, "RPBE": 9.2, "spread": 0.5}}, "in_r²SCAN": {"start's_distance_from_the_void_Å": 0.3, "at_the_start": {"neighbours": {"C": {"count": 4, "shortest_Å": 3.1, "mean_Å": 3.15}, "N": {"count": 7, "shortest_Å": 2.43, "mean_Å": 2.73}, "Ti": {"count": 10, "shortest_Å": 2.88, "mean_Å": 3.21}}, "charge_e": 0.7, "volume_Å³": 14.4, "moment_μB": 0.0, "atoms_near": "N -1.52 1.24 -1.43; N 1.63 1.40 -1.41; N -1.68 0.03 2.16; N 1.19 1.94 1.54; N 1.52 -0.74 2.19; Ti 2.70 0.50 0.88; N 0.19 -1.44 -2.50; Ti -2.71 -0.91 0.63; N -2.40 -1.21 -1.33; Ti -0.91 -2.64 -1.08; Ti -0.42 -1.62 2.55; C 0.02 -2.98 0.86; C -1.37 -2.63 0.94; Ti 0.38 0.91 2.97; C -2.48 1.83 -0.62; Ti -1.38 -0.30 -2.85; Ti 2.13 -0.37 -2.37; C 2.88 -1.41 -0.39; Ti 1.34 3.04 -0.30; Ti 2.02 -2.53 1.27"}, "host_atoms_displaced_over_1_Å_at_the_start": {}, "rise_in_the_cell's_pressure_on_insertion_GPa": 1.13, "estimated_change_at_a_relaxed_volume_eV": {"solution_energy": -0.04, "barrier": -0.02}, "at_the_top": {"neighbours": {"C": {"count": 2, "shortest_Å": 2.51, "mean_Å": 2.71}, "N": {"count": 5, "shortest_Å": 2.35, "mean_Å": 2.63}, "Ti": {"count": 10, "shortest_Å": 2.85, "mean_Å": 3.45}}, "charge_e": 0.73, "volume_Å³": 15.7, "moment_μB": 0.0, "atoms_near": "N -1.11 -0.03 -2.07; N 1.95 0.75 1.27; C -2.08 0.60 -1.28; N -1.34 -1.35 1.67; N 2.06 0.11 -1.75; Ti 2.02 1.84 -0.80; C -1.79 2.00 -1.14; Ti 1.15 -0.39 2.77; N -3.04 -0.18 -0.63; Ti -2.18 -2.28 0.09; Ti -1.89 0.61 2.56; Ti 3.15 -0.75 0.34; N 2.04 -2.00 1.66; Ti 0.12 -2.80 2.00; N -1.59 2.40 1.97; N -1.84 -2.47 -1.85"}, "moving_most_across_the_top": "the guest", "at_the_end": {"neighbours": {"C": {"count": 4, "shortest_Å": 2.58, "mean_Å": 2.79}, "N": {"count": 5, "shortest_Å": 2.47, "mean_Å": 2.66}, "Ti": {"count": 9, "shortest_Å": 2.97, "mean_Å": 3.42}}, "charge_e": 0.74, "volume_Å³": 15.0, "moment_μB": 0.0}, "jump_Å": 3.53, "neighbours_left_behind": 17, "other_atoms_that_moved_over_1_Å": [], "band": [[0.0, 0.0], [0.3, 0.11], [0.9, 0.43], [1.5, 0.55], [2.1, 0.46], [2.6, 0.36], [2.9, 0.23], [3.2, 0.07], [3.5, 0.01]], "other_bands'_tops_eV": ["0.55"], "moved_with_spin": false, "rise_in_the_cell's_pressure_from_start_to_top_GPa": 0.32}}, {"cell": 3, "solution_energy_eV": {"r²SCAN": 1.24, "PBEsol": 0.97, "RPBE": 1.74}, "barrier_eV": {"r²SCAN": 1.08, "PBEsol": 1.13, "RPBE": 0.79}, "top_over_the_element_eV": {"r²SCAN": 2.32, "PBEsol": 2.1, "RPBE": 2.53}, "end_over_start_eV": {"r²SCAN": -0.13, "PBEsol": -0.23, "RPBE": -0.25}, "log10_of_the_hop's_rate_per_s": {"100 °C": {"r²SCAN": -1.6, "PBEsol": -2.3, "RPBE": 2.2, "spread": 4.5}, "400 °C": {"r²SCAN": 5.1, "PBEsol": 4.7, "RPBE": 7.2, "spread": 2.5}}, "in_r²SCAN": {"start's_distance_from_the_void_Å": 0.7, "at_the_start": {"neighbours": {"C": {"count": 1, "shortest_Å": 2.49, "mean_Å": 2.49}, "N": {"count": 7, "shortest_Å": 2.5, "mean_Å": 2.73}, "Ti": {"count": 11, "shortest_Å": 2.63, "mean_Å": 3.21}}, "charge_e": 0.66, "volume_Å³": 14.4, "moment_μB": 0.0, "atoms_near": "C 2.30 0.15 -0.93; N 1.51 0.02 -1.99; N -1.21 -1.65 1.61; Ti -1.42 0.51 2.16; N -1.05 -2.09 -1.31; N -2.66 0.48 0.48; N -0.42 2.20 -1.63; N -0.90 2.27 1.34; Ti -2.69 -1.17 -0.66; N 2.14 -0.76 2.04; Ti 1.54 2.40 -1.13; Ti -2.13 2.18 -0.52; Ti 0.80 -1.89 -2.39; Ti 3.00 0.63 0.87; Ti 0.51 -1.72 2.66; Ti -0.53 -3.37 0.22; Ti 0.32 1.01 -3.27; Ti 2.62 -2.16 0.62"}, "host_atoms_displaced_over_1_Å_at_the_start": {}, "rise_in_the_cell's_pressure_on_insertion_GPa": 1.09, "estimated_change_at_a_relaxed_volume_eV": {"solution_energy": -0.03, "barrier": -0.23}, "at_the_top": {"neighbours": {"C": {"count": 1, "shortest_Å": 2.6, "mean_Å": 2.6}, "N": {"count": 5, "shortest_Å": 2.41, "mean_Å": 2.71}, "Ti": {"count": 11, "shortest_Å": 2.91, "mean_Å": 3.42}}, "charge_e": 0.69, "volume_Å³": 15.9, "moment_μB": 0.0, "atoms_near": "N -1.19 1.04 1.82; N 1.11 -1.35 -1.75; N -1.54 0.72 -1.89; C 2.03 -1.45 -0.72; Ti 2.32 0.34 -1.73; Ti -1.61 -0.85 2.33; Ti -2.84 0.70 -0.48; Ti 0.52 1.84 2.28; N -2.84 -0.86 0.69; N 1.30 2.69 0.67; Ti -0.11 -0.26 -3.05; Ti 2.82 -0.75 1.00; N 2.38 0.72 2.18; N 1.12 1.39 -2.86"}, "moving_most_across_the_top": "the guest", "at_the_end": {"neighbours": {"C": {"count": 2, "shortest_Å": 2.96, "mean_Å": 3.05}, "N": {"count": 7, "shortest_Å": 2.55, "mean_Å": 2.71}, "Ti": {"count": 11, "shortest_Å": 2.81, "mean_Å": 3.33}}, "charge_e": 0.72, "volume_Å³": 14.8, "moment_μB": 0.0}, "jump_Å": 2.81, "neighbours_left_behind": 9, "other_atoms_that_moved_over_1_Å": ["Ti 1.8", "Ti 1.2", "N 1.1", "N 1.0"], "band": [[0.0, 0.0], [0.1, 0.21], [0.1, 0.27], [0.2, 0.43], [0.2, 0.5], [0.6, 0.72], [1.4, 1.06], [2.2, 0.68], [2.8, 0.29], [2.8, 0.13], [2.8, -0.09]], "other_bands'_tops_eV": ["2.28"], "proposed_paths_that_gave_no_band": 1, "moved_with_spin": false, "rise_in_the_cell's_pressure_from_start_to_top_GPa": 2.09}}, {"cell": 3, "solution_energy_eV": {"r²SCAN": 2.36, "PBEsol": 2.11, "RPBE": 2.82}, "barrier_eV": {"r²SCAN": 1.85, "PBEsol": 1.83, "RPBE": 1.58}, "top_over_the_element_eV": {"r²SCAN": 4.21, "PBEsol": 3.94, "RPBE": 4.4}, "end_over_start_eV": {"r²SCAN": 0.24, "PBEsol": 0.23, "RPBE": 0.13}, "log10_of_the_hop's_rate_per_s": {"100 °C": {"r²SCAN": -12.1, "PBEsol": -11.8, "RPBE": -8.5, "spread": 3.6}, "400 °C": {"r²SCAN": -0.7, "PBEsol": -0.5, "RPBE": 1.3, "spread": 2.0}}, "in_r²SCAN": {"start's_distance_from_the_void_Å": 0.5, "at_the_start": {"neighbours": {"C": {"count": 1, "shortest_Å": 2.69, "mean_Å": 2.69}, "N": {"count": 8, "shortest_Å": 2.35, "mean_Å": 2.68}, "Ti": {"count": 10, "shortest_Å": 2.72, "mean_Å": 3.13}}, "charge_e": 0.67, "volume_Å³": 13.6, "moment_μB": 0.0, "atoms_near": "N -1.84 -1.31 -0.62; N -2.14 0.12 1.29; N 2.45 -0.67 0.05; N 1.38 2.05 -0.67; C -2.43 -1.03 0.55; N 0.13 0.43 -2.69; Ti 2.13 0.49 -1.63; Ti 2.21 0.83 1.48; N 0.49 1.72 2.14; N 1.10 -0.70 2.58; Ti -1.50 -0.65 -2.47; Ti -0.89 0.41 2.81; Ti 1.58 -2.18 1.32; N 0.76 -2.92 -0.48; Ti 0.08 3.02 0.69; Ti -2.63 1.81 0.24; N -1.29 2.91 -0.92; Ti -1.28 -3.06 0.18; Ti 0.06 2.61 -2.26"}, "host_atoms_displaced_over_1_Å_at_the_start": {}, "rise_in_the_cell's_pressure_on_insertion_GPa": 1.76, "estimated_change_at_a_relaxed_volume_eV": {"solution_energy": -0.08, "barrier": -0.14}, "at_the_top": {"neighbours": {"C": {"count": 1, "shortest_Å": 2.71, "mean_Å": 2.71}, "N": {"count": 8, "shortest_Å": 2.4, "mean_Å": 2.67}, "Ti": {"count": 9, "shortest_Å": 2.67, "mean_Å": 3.08}}, "charge_e": 0.65, "volume_Å³": 13.4, "moment_μB": 0.0, "atoms_near": "N -1.49 -1.84 -0.38; N -2.03 -0.20 1.35; N 1.60 1.72 -0.77; N 0.51 -0.35 -2.55; N 0.67 1.44 2.10; Ti -0.15 -2.01 -1.74; C -2.21 -1.41 0.67; N 2.59 -1.01 0.00; Ti 2.39 0.52 1.42; Ti 0.26 2.76 0.67; Ti 2.32 0.07 -1.67; Ti -2.46 1.50 0.21; Ti -0.64 0.09 2.88; N 1.25 -1.01 2.50; N -1.09 2.63 -0.99; Ti 0.31 2.36 -2.27; Ti 1.78 -2.46 1.26; N 1.08 -3.16 -0.59"}, "moving_most_across_the_top": "N, 2.6 Å from the guest", "at_the_end": {"neighbours": {"C": {"count": 4, "shortest_Å": 2.46, "mean_Å": 2.78}, "N": {"count": 6, "shortest_Å": 2.46, "mean_Å": 2.68}, "Ti": {"count": 11, "shortest_Å": 2.72, "mean_Å": 3.42}}, "charge_e": 0.7, "volume_Å³": 14.0, "moment_μB": 0.0}, "jump_Å": 3.37, "neighbours_left_behind": 14, "other_atoms_that_moved_over_1_Å": ["Ti 2.0", "N 1.0"], "band": [[0.0, 0.0], [0.3, 0.77], [0.4, 1.76], [0.4, 1.85], [0.6, 1.66], [1.3, 1.46], [1.9, 0.95], [2.6, 0.8], [2.9, 0.8], [3.1, 0.57], [3.4, 0.27]], "other_bands'_tops_eV": ["2.30", "2.54 (unfinished)"], "moved_with_spin": false, "rise_in_the_cell's_pressure_from_start_to_top_GPa": 1.14}}], "run_times": ["a search for paths on the learned potential PET-MAD-S 1.6 (121 atoms): 4,085 s on 16 vCPUs (AMD EPYC).", "r²SCAN relaxations and elastic bands in our DFT code, for a guest in a void, 11 runs (121 atoms): 22 to 133 s each on one H100.", "searches for saddles and their ends with a learned potential, and not DFT, 6 runs (121 atoms): 7 to 95 s each on one shared H100.", "searches for lower electronic states, and single points in r²SCAN, PBEsol and RPBE, in our DFT code, 6 runs (121 atoms): 72 to 115 s each on one H100.", "r²SCAN relaxation of an element's crystal in our DFT code (1 atoms): 8 s on 8 vCPUs (AMD EPYC).", "PBEsol relaxation of an element's crystal in our DFT code (1 atoms): 7 s on 8 vCPUs (AMD EPYC).", "RPBE relaxation of an element's crystal in our DFT code (1 atoms): 8 s on 8 vCPUs (AMD EPYC).", "searches for lower electronic states, and single points in r²SCAN, PBEsol and RPBE, in our DFT code, 3 runs (120 atoms): 31 to 37 s each on one H200."]}